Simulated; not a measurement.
{"formula": "Ir2S3", "space_group": "R-3c", "property": "infrared spectrum", "method": {"name": "r²SCAN, from the harmonic vibrations at Γ and the Born charges", "program": "dft", "known_error": "In our tests of r²SCAN on 200 measured infrared and Raman lines of 41 crystals, half of the frequencies were within 1.6% and nine in ten within 7%, soft ones worst, but no intensity was compared with a measurement."}, "notes": ["By symmetry, the optical modes are 2A1g + 5Eg, seen in Raman spectra alone; 2A2u + 4Eu, seen in infrared spectra alone; and 2A1u + 3A2g, seen in neither.", "Only a few kinds of bond are examined in naming a mode's motion, so it may also stretch others.", "The lines are at their harmonic, transverse frequencies. Stability away from Γ wasn't calculated. Intensities are areas, averaged over directions and for a mole of the formula as it's written. A relative one has the largest as 100, and is null where symmetry forbids the line. Brackets give the direction of the field that is absorbed. Only the main shares of the kinetic energy are given.", "The values leave out spin–orbit coupling.", "The remaining notes are on the crystal's structure and ground state.", "The gap in r²SCAN is typically 20 to 30% too narrow, by our tests."], "values": {"infrared_active_lines": 6, "strongest_line_cm-1": 398, "its_intensity_km_per_mol": 207, "total_intensity_km_per_mol": 487, "highest_polar_longitudinal_frequency_cm-1": 404, "lines": [{"frequency_cm-1": 137, "symmetry": "A2g", "relative_intensity": null, "raman_active": false, "kinetic_energy": "Ir 97%"}, {"frequency_cm-1": 141, "symmetry": "Eu (⊥ c)", "relative_intensity": 0, "raman_active": false, "kinetic_energy": "Ir 98%"}, {"frequency_cm-1": 156, "symmetry": "Eg", "relative_intensity": null, "raman_active": true, "kinetic_energy": "Ir 97%"}, {"frequency_cm-1": 176, "symmetry": "A1g", "relative_intensity": null, "raman_active": true, "kinetic_energy": "Ir 96%"}, {"frequency_cm-1": 182, "symmetry": "A1u", "relative_intensity": null, "raman_active": false, "kinetic_energy": "Ir 100%"}, {"frequency_cm-1": 186, "symmetry": "Eg", "relative_intensity": null, "raman_active": true, "kinetic_energy": "Ir 97%"}, {"frequency_cm-1": 303, "symmetry": "Eg", "relative_intensity": null, "raman_active": true, "kinetic_energy": "S 96%"}, {"frequency_cm-1": 324, "symmetry": "A2u (∥ c)", "relative_intensity": 18, "raman_active": false, "kinetic_energy": "S 100%"}, {"frequency_cm-1": 330, "symmetry": "Eu (⊥ c)", "relative_intensity": 41, "raman_active": false, "kinetic_energy": "S 99%"}, {"frequency_cm-1": 352, "symmetry": "A2g", "relative_intensity": null, "raman_active": false, "kinetic_energy": "S 97%"}, {"frequency_cm-1": 358, "symmetry": "A2u (∥ c)", "relative_intensity": 37, "raman_active": false, "kinetic_energy": "S 80%, Ir 20%", "motion": "stretches Ir–S"}, {"frequency_cm-1": 370, "symmetry": "Eg", "relative_intensity": null, "raman_active": true, "kinetic_energy": "S 100%", "motion": "stretches Ir–S"}, {"frequency_cm-1": 375, "symmetry": "Eu (⊥ c)", "relative_intensity": 37, "raman_active": false, "kinetic_energy": "S 88%", "motion": "stretches Ir–S"}, {"frequency_cm-1": 376, "symmetry": "A1g", "relative_intensity": null, "raman_active": true, "kinetic_energy": "S 96%", "motion": "stretches Ir–S"}, {"frequency_cm-1": 398, "symmetry": "Eu (⊥ c)", "relative_intensity": 100, "raman_active": false, "kinetic_energy": "S 91%", "motion": "stretches Ir–S"}, {"frequency_cm-1": 405, "symmetry": "Eg", "relative_intensity": null, "raman_active": true, "kinetic_energy": "S 98%", "motion": "stretches Ir–S"}, {"frequency_cm-1": 440, "symmetry": "A1u", "relative_intensity": null, "raman_active": false, "kinetic_energy": "S 100%", "motion": "stretches Ir–S"}, {"frequency_cm-1": 461, "symmetry": "A2g", "relative_intensity": null, "raman_active": false, "kinetic_energy": "S 100%", "motion": "stretches Ir–S"}]}, "structure": {"cell": {"a": 5.999, "c": 15.771}, "sites": [["Ir", "12c", 0, 0, 0.1483], ["S", "18e", 0.2969, 0, 0.25]], "relaxed_in": "r²SCAN", "starting_structure": "a calculated one from the Materials Project"}, "ground_state": {"method": "r²SCAN", "program": "dft", "energy_above_hull_meV_per_atom": 0, "magnetic_order": "none"}, "notes_on_the_results": {"notes": ["The Born charges, as means over directions and each element's atoms, are −1.52 for Ir and 1.01 for S. A line's dipole needn't follow from the mean Born charges, since their principal values run from 0.50 to 1.97 for S."]}, "run_times": {"this_property": ["r²SCAN DFPT Γ-point phonons, permittivity and Born charges with their ground state (10 atoms, 162 k-points, further k-points of its own for the field's response): 26 s on 16 vCPUs (AMD EPYC)."]}}